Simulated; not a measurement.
{"formula": "Hf5TiIn6", "space_group": "Immm", "property": "magnetic ground state among collinear orders", "method": {"name": "r²SCAN", "program": "dft", "known_error": "On metals with no moment on V to Ni or in an f shell in our tests, it told rightly whether a magnet has a net moment or is an antiferromagnet in 4 of 7, gave moments to 7 of 18 that have no magnetic order, and made weak magnets' moments several times too large. Its competing phases and elements may have used any of our builds. Put on one zero, their energies agreed within 0.13 meV per atom in nine of ten, but about one magnetic run in fifty ended in another state."}, "notes": ["The moments are spins alone, and a site's is that within a sphere whose radius is about 0.4 of its atom's shortest bond.", "A label such as Hf1 counts that element's sites, in the structure's order.", "The values with spin–orbit coupling rest on a further run, with no atom moved and the spins started along c. All the others leave it out.", "r²SCAN can give a metal moments that are too large, or that the real one lacks, and can choose the wrong order."], "caution": "Some of these results are doubtful; see the notes after them.", "structure": {"cell": {"a": 4.354, "b": 8.854, "c": 13.068}, "sites": [["Hf", "2a", 0, 0, 0], ["Hf", "4i", 0, 0, 0.3358], ["Hf", "4j", 0.5, 0, 0.1666], ["Ti", "2d", 0.5, 0, 0.5], ["In", "4h", 0, 0.2472, 0.5], ["In", "8l", 0, 0.2515, 0.1655]], "relaxed_in": "r²SCAN", "starting_structure": "a calculated one from the Alexandria database"}, "values": {"magnetic_order": "antiferromagnetic", "kind_of_order_is_decided_in_this_method": true, "net_moment_μB_per_formula_unit": 0.0, "site_moments_μB": {"Hf1": [0.14, -0.14], "Hf2": [0.04, -0.04], "Hf3": [0.03, -0.03], "Ti": [0.7, -0.7]}, "with_spin_orbit": {"sizes_of_spin_moments_μB": {"Ti": 0.76}}, "without_it_on_the_same_k_points": {"sizes_of_spin_moments_μB": {"Ti": 0.74}}, "list_of_orders": [{"order": "the ground state's order (spins opposed in all of the Ti–Ti pairs at 8.19 Å)", "energy_meV_per_magnetic_atom": -9.0}, {"order": "parallel spins", "energy_meV_per_magnetic_atom": 0}, {"order": "no moments", "energy_meV_per_magnetic_atom": 1.3}]}, "ground_state": {"method": "r²SCAN", "program": "dft", "energy_above_hull_meV_per_atom": 4}, "notes_on_the_results": {"notes": ["By their coarse meshes of k-points, the list's energies can be several meV off.", "Spins are parallel out to 4.35 Å, and opposed in all of the Ti–Ti pairs at 8.19 Å and in none at 8.71 Å. The spins form alternating (001) layers, 6.5 Å apart.", "This is the lowest state found from five collinear starts. The list's distances and energies, per Ti, are from rougher runs with fewer k-points, on the structure relaxed from parallel spins. With the two compared states relaxed and with the full k-points, this state lies 6.4 meV per Ti below parallel spins."]}}